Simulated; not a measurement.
{"formula": "Sb2S3", "space_group": "P-1", "property": "effective masses", "method": {"name": "r²SCAN+rVV10 without spin–orbit coupling or phonons, as the bare bands' conductivity masses, averaged over each edge's carriers at 300 K", "program": "The DFT code and BoltzTraP2 26.3.1", "known_error": "In our tests against HSE06 with spin–orbit coupling, r²SCAN's mean masses were 8% off for the electrons of 12 semiconductors and 13% off for the holes of nine, which were mostly too light."}, "notes": ["A carrier's mass is the harmonic mean over directions.", "The distance to the next band is the least at one k-point, among the states within 0.1 eV of the edge.", "Spin–orbit coupling on its heavy atoms can change the masses markedly.", "Coordinates of k are in the reciprocal axes of the conventional cell.", "The remaining notes are on the crystal's structure and ground state.", "The gap in r²SCAN+rVV10 is typically 20 to 30% too narrow, by our tests."], "caution": "The crystal's structure or ground state is in some doubt; see the notes after the results.", "structure": {"cell": {"a": 6.211, "b": 8.804, "c": 10.501, "alpha": 100.19, "beta": 97.85, "gamma": 89.09}, "sites": [["Sb", "2i", 0.0624, 0.1378, 0.1507], ["Sb", "2i", 0.1632, 0.8184, 0.3454], ["Sb", "2i", 0.42, 0.6965, 0.6632], ["Sb", "2i", 0.3882, 0.3664, 0.8343], ["S", "2i", 0.0593, 0.0904, 0.3766], ["S", "2i", 0.0383, 0.27, 0.8752], ["S", "2i", 0.2321, 0.394, 0.2366], ["S", "2i", 0.2777, 0.4308, 0.6141], ["S", "2i", 0.3106, 0.7678, 0.8841], ["S", "2i", 0.4879, 0.892, 0.2608]], "relaxed_in": "r²SCAN+rVV10", "starting_structure": "a guess, made by putting other elements into another crystal's structure, and relaxing or resizing it with learned potentials"}, "values": {"electron_mass_mₑ": 0.57, "electron_masses_by_direction_mₑ": {"at 3° from c": 0.28, "at 17° from [110]": 0.76, "at 25° from the normal to the bc plane": 2.8}, "electron_mass_within_layers_mₑ": 1.1, "electron_density_of_states_mass_mₑ": 0.8, "effective_density_of_conduction_states_at_300_K_per_cm3": 1.8e+19, "conduction_bottom_at": "zone-boundary point k = (0.5, −0.5, 0)", "distance_to_the_next_conduction_band_eV": 0.2, "hole_mass_mₑ": 1.3, "hole_masses_by_direction_mₑ": {"at 14° from [111]": 0.92, "at 7° from [1−11]": 1.2, "at 22° from [10−1]": 3.2}, "hole_mass_within_layers_mₑ": 1.4, "hole_density_of_states_mass_mₑ": 2.0, "effective_density_of_valence_states_at_300_K_per_cm3": 7e+19, "valence_top_at": "near k = (0.15, 0.01, −0.19)", "distance_to_the_next_valence_band_eV": 0.14}, "ground_state": {"method": "r²SCAN+rVV10", "program": "dft", "energy_above_hull_meV_per_atom": 39, "magnetic_order": "none"}, "notes_on_the_results": {"notes": ["The remaining notes are on the crystal's structure and ground state.", "The crystal lies 39 meV per atom above another structure of this formula, one from the Materials Project in space group Pnma, whose strongest bonds, judged by their lengths, form chains."]}, "run_times": {"this_property": ["r²SCAN+rVV10 single point with band energies, 7 runs (20 atoms, 24 k-points): from 8 s (bands at 1 k-point) to 40 s (bands at 320 k-points) on 16 vCPUs (AMD EPYC), summing to 3.1 min.", "BoltzTraP2, band interpolation and Boltzmann transport (20 atoms, 7 bands, 763 irreducible k-points): 26 s on 4 vCPUs (Intel Xeon).", "Together these used 51 vCPU-minutes."]}}